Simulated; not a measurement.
{"film": "amorphous Zr₂Al₂O₇", "guest": "Tl", "method": "Plane-wave PAW DFT in our DFT code, at Γ, in fixed periodic cells with one added atom of the guest. Many starts were proposed by a learned potential, and r²SCAN found every structure here, with a cutoff of 330 eV, coarse grids and a held total spin. Energies are single points at those structures, with a free spin and the program's search for lower electronic states, in r²SCAN, r²SCAN+rVV10 and PBEsol at 570 eV, and in HSE06 and DD-PBE0 at 510 eV. (The cutoffs are smooth, and the program's warnings quote their upper ends, 10% higher.) Another method may prefer another site, spin or path than r²SCAN's. DD-PBE0 is PBE0 with 1/ε∞ of exact exchange, here 0.26. A full shell with a wide gap was tested for a magnetic state only in r²SCAN. There is no spin–orbit coupling, and no thermal or zero-point term. A cell's highest filled and lowest empty Kohn–Sham levels are given where they lie at the guest, shifted for its images, which can put them outside the gap.", "cells": "The film is modelled by 6 periodic cells, with no surface, which were chosen from 8 for a low energy and a wide gap. First the learned potential PET-MAD-S 1.6 quenched them from the melt at a median rate of about 60 K/ps, with springs to keep hot anions from pairing. r²SCAN, in an earlier build of our DFT code, then aged each by keeping whichever of over 100 local disturbances lowered it, and r²SCAN+rVV10 relaxed it to zero stress. This record uses 2 of them.", "check_against_measurements": "We found no measured energy of solution or charge level to check these against. Ten ions' bonds in silica, two silicate glasses and As₂Se₃ were a mean of 3.7% from those in X-ray absorption, and mostly too long, which missed our mark of 3%. The measured ions have compensating charges nearby, which these lack, and six are in a glass of another composition.", "known_errors": "Cells scatter by a median 0.14 eV, and in 10 trials another seed's first search moved the stablest energy by a mean of 0.15 eV (each about 6% of a typical one), and at worst by 0.65 eV. In cells four times as large, 9 energies at charge +1 moved by a mean of 0.02 eV (about 1%), 16 at +2 by 0.10 eV (2%), and 10 at higher charges by 0.25 eV (5%), and at worst by 0.53 eV. About a tenth of charged sites have a potential that is centred away from the guest, and can be further off. VASP's r²SCAN, at the same structures, differed from 21 energies of solution by a mean of 0.04 eV (1.5%). A search twice as hard found a site over 0.1 eV lower for 16 of 81 charges, and ended that much higher for 3. Real films have rarer and deeper sites, and other defects, than a few small cells do, and their density may differ.", "film_alone": {"atoms_in_a_cell": {"Al": 20, "O": 70, "Zr": 20}, "density_g_per_cm3": 4.74, "r²SCAN_permittivity_at_Γ_as_a_median_of_three_cells": {"static": 15.85, "optical": 3.91}, "gap_at_Γ_eV": {"r²SCAN": 4.27, "r²SCAN+rVV10": 4.26, "PBEsol": 3.74, "HSE06": 5.4, "DD-PBE0": 6.26}}, "definitions": "An energy of solution is that of moving one atom from its own crystal (hcp Tl, relaxed in each semilocal method on a dense mesh), or from the vacuum, to the lowest site found in a cell. Any electrons go to or from the middle of that method's gap. A real contact sets another Fermi level, and each eV higher adds the charge × 1 eV, so a negative energy needn't mean that the metal dissolves. A charge is the whole cell's, and needn't be the guest's oxidation state. Its images are corrected by Kumagai and Oba's scheme. Charges from 0 to +3 were tried. A learned potential relaxed over 100 starts in a cell, in its voids and its bonds, and at each charge r²SCAN relaxed the lowest few and some others. In cell 1 r²SCAN also started from low sites found there for Ir, Ca and In. In cell 2 r²SCAN also started from low sites found there for Y, Sn and K. The guest replaces no atom, so a slow reaction with the film could end lower. A charge has values only if r²SCAN leaves no loose electron, hole or spin in the film in at least half of the cells, though the film's own bonds may take up or give a pair of electrons. A level under 0 or over the gap lies in a band. Two of the film's atoms count as bonded up to 0.33 Å over their covalent radii's sum, unless both are Si, Ge, B or P and they share two or more N, O or C neighbours. A bond is listed as broken or made only if their distance also changes by over 0.5 Å, and a metal's contacts with metals, Si or Ge aren't listed.", "stablest_charge_at_mid-gap": {"r²SCAN": "+1", "r²SCAN+rVV10": "+1", "PBEsol": "+1", "HSE06": "+1", "DD-PBE0": "+1"}, "its_mean_energy_of_solution_eV": {"from_its_crystal": {"r²SCAN": 1.42, "r²SCAN+rVV10": 1.14, "PBEsol": 1.14}, "from_the_free_atom": {"r²SCAN": -0.66, "r²SCAN+rVV10": -1.22, "PBEsol": -1.24, "HSE06": -0.48, "DD-PBE0": -0.53}}, "references'_moments_μB": {"the_free_atom": 1.0}, "mean_charge_levels_over_the_valence_edge_eV": {"r²SCAN": {"+3/+1": 1.47}, "r²SCAN+rVV10": {"+3/+1": 1.47}, "PBEsol": {"+3/+1": 1.25}, "HSE06": {"+3/+1": 2.29}, "DD-PBE0": {"+3/+1": 2.74}}, "methods_agree_on": {"the_stablest_charge": true, "the_sign_from_its_crystal": true, "the_sign_from_the_free_atom": true}, "by_charge": {"+1": {"mean_from_its_crystal_eV": {"r²SCAN": 1.42, "r²SCAN+rVV10": 1.14, "PBEsol": 1.14}, "mean_from_the_free_atom_eV": {"r²SCAN": -0.66, "r²SCAN+rVV10": -1.22, "PBEsol": -1.24, "HSE06": -0.48, "DD-PBE0": -0.53}, "r²SCAN_lowest_sites": {"cell 1": {"from_its_crystal_eV": 1.71, "charge_correction_in_that_eV": -0.04, "film's_bonds_changed": {"broken": {"Al–O": 7, "Zr–O": 12}, "made": {"Al–O": 15, "Zr–O": 14}}, "neighbours_Å": "O 2.37, O 2.49, O 2.55, O 2.66, O 2.71, Zr 2.96", "guest's_Bader_charge_e": 0.76, "cell's_moment_μB": 0, "highest_filled_level": {"over_the_film's_valence_edge_eV": 0.47, "share_on_the_guest": 0.29}, "atoms_within_3.6_Å_of_the_guest_xyz": "O 1.41 -1.19 -1.49; O -2.01 -1.47 0.06; O -0.82 1.43 -1.95; O -2.07 1.57 0.59; O 0.53 -2.39 1.16; Zr 2.10 1.63 1.30; O 0.49 2.93 0.18; Al 1.53 -2.60 -0.34; O 0.32 1.80 2.50; Al -2.51 1.63 -1.19; O 2.51 -0.21 2.12; Zr -1.59 -2.17 1.91; O 3.21 0.64 -0.45; Al -0.86 2.86 1.52; O -0.24 -0.99 3.22; O 0.12 -3.26 -1.27"}, "cell 2": {"from_its_crystal_eV": 1.14, "charge_correction_in_that_eV": 0.04, "film's_bonds_changed": {"broken": {"Al–O": 10, "Zr–O": 10}, "made": {"Al–O": 8, "Zr–O": 12}}, "neighbours_Å": "O 2.53, O 2.59, O 2.67, O 2.68", "guest's_Bader_charge_e": 0.7, "cell's_moment_μB": 0, "highest_filled_level": {"over_the_film's_valence_edge_eV": 0.64, "share_on_the_guest": 0.33}, "atoms_within_3.6_Å_of_the_guest_xyz": "O -0.39 2.02 1.46; O -1.96 -0.06 1.69; O 1.02 -0.57 -2.40; O -1.50 -1.59 -1.54; O 0.95 2.26 -1.18; O 0.90 -2.72 0.02; O -2.46 0.98 -1.09; Al 1.06 1.53 2.28; O 2.36 1.57 1.13; Al -0.43 -2.85 -1.11; O 2.81 -1.17 0.65; Zr 2.34 -1.71 -1.28; Zr -2.12 2.32 0.65; O 0.86 -0.01 3.11; Al -0.93 -0.48 3.13; Al -2.97 -0.68 -1.40; O -0.18 -2.16 2.61; O 3.28 0.35 -1.33"}}}, "+2": {"mean_from_its_crystal_eV": {"r²SCAN": 2.6, "r²SCAN+rVV10": 2.32, "PBEsol": 2.25}, "mean_from_the_free_atom_eV": {"r²SCAN": 0.52, "r²SCAN+rVV10": -0.04, "PBEsol": -0.13, "HSE06": 0.44, "DD-PBE0": 0.38}, "r²SCAN_lowest_sites": {"cell 1": {"from_its_crystal_eV": 2.84, "charge_correction_in_that_eV": 0.1, "film's_bonds_changed": {"broken": {"Al–O": 11, "Zr–O": 17}, "made": {"Al–O": 14, "Zr–O": 19}}, "neighbours_Å": "O 2.28, O 2.30, O 2.31, O 2.35, O 2.69, O 2.69", "guest's_Bader_charge_e": 1.13, "cell's_moment_μB": 1.0, "guest's_Hirshfeld_moment_μB": 0.36, "highest_filled_level": {"over_the_film's_valence_edge_eV": 1.56, "share_on_the_guest": 0.35}, "lowest_empty_level": {"over_the_film's_valence_edge_eV": 2.24, "share_on_the_guest": 0.36}, "atoms_within_3.6_Å_of_the_guest_xyz": "O -1.78 1.34 0.49; O 1.30 -0.25 1.88; O -1.20 -1.44 1.35; O 1.84 -0.25 -1.44; O -0.05 -2.33 -1.32; O -0.71 0.55 -2.54; Al 1.13 0.84 -2.75; Al -0.95 2.86 0.88; Zr -2.86 -0.14 1.36; O -2.93 -1.10 -0.76; Al 1.37 -1.88 -2.30; Al -1.85 -2.26 -1.64; Zr -0.09 -0.74 3.30; O 0.80 3.28 0.61; Al 2.37 2.46 0.87; Al -1.38 2.18 -2.40; O 2.47 2.35 -0.94; Zr 3.50 -0.72 -0.22; O -1.00 3.29 -1.03"}, "cell 2": {"from_its_crystal_eV": 2.36, "charge_correction_in_that_eV": 0.33, "film's_bonds_changed": {"broken": {"Zr–O": 3}, "made": {"Al–O": 2, "Zr–O": 3}}, "neighbours_Å": "O 2.27, O 2.28, O 2.28, O 2.36", "guest's_Bader_charge_e": 1.14, "cell's_moment_μB": 1.0, "guest's_Hirshfeld_moment_μB": 0.34, "highest_filled_level": {"over_the_film's_valence_edge_eV": 1.08, "share_on_the_guest": 0.34}, "lowest_empty_level": {"over_the_film's_valence_edge_eV": 1.85, "share_on_the_guest": 0.35}, "atoms_within_3.6_Å_of_the_guest_xyz": "O 0.40 2.07 -0.85; O -0.99 1.42 1.48; O -2.10 -0.89 -0.01; O 1.49 -1.81 0.30; O -0.31 0.63 -2.80; Al -0.32 2.91 0.76; O -0.42 -1.09 2.79; Zr 1.20 -2.15 -1.81; O 2.26 -0.40 -2.14; O 3.01 1.34 0.28; O 2.37 -0.28 2.37; O -0.65 -1.95 -2.71; O -2.77 1.41 -1.39; Al 1.42 1.10 -2.90; Zr -2.06 0.25 2.73; Al -3.43 0.32 -0.16; O 1.46 2.99 1.18; Zr -1.24 2.49 -2.23; Al 3.05 -1.39 1.23"}}}, "+3": {"mean_from_its_crystal_eV": {"r²SCAN": 2.74, "r²SCAN+rVV10": 2.45, "PBEsol": 2.38}, "mean_from_the_free_atom_eV": {"r²SCAN": 0.66, "r²SCAN+rVV10": 0.09, "PBEsol": 0.0, "HSE06": 0.34, "DD-PBE0": 0.24}, "r²SCAN_lowest_sites": {"cell 1": {"from_its_crystal_eV": 2.93, "charge_correction_in_that_eV": 0.52, "film's_bonds_changed": {"broken": {"Al–O": 11, "Zr–O": 17}, "made": {"Al–O": 14, "Zr–O": 18}}, "neighbours_Å": "O 2.12, O 2.15, O 2.18, O 2.25, O 2.44, O 2.52", "guest's_Bader_charge_e": 1.64, "cell's_moment_μB": 0, "lowest_empty_level": {"over_the_film's_valence_edge_eV": 2.63, "share_on_the_guest": 0.34}, "atoms_within_3.6_Å_of_the_guest_xyz": "O -1.51 1.39 0.54; O 1.76 -0.04 -1.24; O -1.12 -1.26 1.38; O 1.33 -0.04 1.82; O -0.04 -2.10 -1.23; O -0.64 0.71 -2.33; Al 1.18 1.04 -2.64; O -2.89 -0.92 -0.68; Al 1.39 -1.72 -2.24; Zr -2.83 0.04 1.45; Al -1.85 -2.10 -1.57; Al -0.87 3.01 0.96; Zr -0.03 -0.55 3.34; Zr 3.51 -0.57 -0.10; Al -1.34 2.36 -2.31"}, "cell 2": {"from_its_crystal_eV": 2.55, "charge_correction_in_that_eV": 0.68, "film's_bonds_changed": {"broken": {"Al–O": 1, "Zr–O": 3}, "made": {"Al–O": 3, "Zr–O": 4}}, "neighbours_Å": "O 2.07, O 2.13, O 2.21, O 2.32, O 2.69", "guest's_Bader_charge_e": 1.62, "cell's_moment_μB": 0, "lowest_empty_level": {"over_the_film's_valence_edge_eV": 2.44, "share_on_the_guest": 0.35}, "atoms_within_3.6_Å_of_the_guest_xyz": "O 1.14 -1.73 -0.17; O -1.17 1.39 1.11; O 0.04 1.87 -1.18; O -2.08 -0.95 -0.42; O -0.62 -1.13 2.36; O 2.10 -0.30 1.89; Al -0.50 2.89 0.31; O 2.84 1.30 -0.13; O 2.00 -0.51 -2.54; O 1.27 2.95 0.73; Zr -2.32 0.13 2.38; O -0.53 0.55 -3.24; Zr 0.94 -2.31 -2.26; Al 3.06 -1.40 0.93; Al 0.73 -3.40 0.67; Al -3.49 0.15 -0.58"}}}}, "charges_with_no_value": {"0": "In r²SCAN an electron lies in the film, away from the guest, in most or all of the cells."}, "run_times": ["the guest's starting places, by geometry alone, 2 runs: 6 to 7 s each on 4 vCPUs (AMD EPYC 9755).", "relaxations with a learned potential, and not DFT, 16 runs (111 atoms): 3 to 23 s each on one shared H100.", "relaxations at each charge, in r²SCAN at the searches' cutoff, in our DFT code, 2 runs (111 atoms): 65 to 95 s each on one H100.", "relaxations at each charge, in r²SCAN at the searches' cutoff, in our DFT code, 10 runs (111 atoms): 188 to 575 s each on 4 vCPUs (AMD EPYC 9755).", "relaxations of the film with the guest taken out, in r²SCAN at the searches' cutoff, in our DFT code, 8 runs (110 atoms): 116 to 921 s each on 4 vCPUs (AMD EPYC 9755).", "single points in r²SCAN, with the search for lower states, in our DFT code, 8 runs (110 atoms): 73 to 343 s each on 8 vCPUs (AMD EPYC 9755).", "single points in r²SCAN, then r²SCAN+rVV10, then PBEsol, with the search for lower states, in our DFT code, 10 runs (110 to 111 atoms): 90 to 394 s each on 8 vCPUs (AMD EPYC, AMD EPYC 9755).", "single points in HSE06, then DD-PBE0, with the search for lower states, in our DFT code, 2 runs (110 atoms): 14 to 20 s each on one H200.", "single points in HSE06, then DD-PBE0, with the search for lower states, in our DFT code, 8 runs (111 atoms): 15 to 36 s each on one H100.", "the free atom in r²SCAN, in our DFT code (1 atoms): 1,729 s on 8 vCPUs (Intel Xeon).", "the free atom in r²SCAN+rVV10, in our DFT code (1 atoms): 663 s on 8 vCPUs (AMD EPYC).", "the free atom in PBEsol, in our DFT code (1 atoms): 1,357 s on 8 vCPUs (Intel Xeon).", "the free atom in HSE06, in our DFT code (1 atoms): 475 s on 8 vCPUs (Intel Xeon).", "the free atom in DD-PBE0, in our DFT code (1 atoms): 318 s on 8 vCPUs (AMD EPYC 9755).", "the guest's own crystal, relaxed in r²SCAN, in our DFT code (2 atoms): 27 s on 8 vCPUs (AMD EPYC).", "the guest's own crystal, relaxed in r²SCAN+rVV10, in our DFT code (2 atoms): 35 s on 8 vCPUs (Intel Xeon).", "the guest's own crystal, relaxed in PBEsol, in our DFT code (2 atoms): 21 s on 8 vCPUs (Intel Xeon)."]}